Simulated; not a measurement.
{"fragment": "BH2", "formula": "BH2", "covered_by": "hfac*, 2 in the cell, or 1.3 a nm²", "abbreviations": {"hfac": "hexafluoroacetylacetonate, C5HO2F6"}, "face": "Rh(111)", "about": "Part of a network of reactions for the thermal atomic layer deposition of Rh on itself. The slab was cut from the crystal at rev-vdW-DF2's lattice (a = 3.811 Å), and is 6.6 Å thick, with its lowest 50% of atoms held. In rev-vdW-DF2's tests of this slab with Cl, CO and an adatom, a finer k-mesh than the energies' moved an energy of adsorption by up to 0.01 eV (0.6%), a wider cell (where the site was the same) by 0.04 eV (2.1%), and more held layers by 0.06 eV (3.0%), where the percentages are of those energies' mean size. The clean slab has no moment in rev-vdW-DF2, but r²SCAN+rVV10 has a magnetic state that is 3 meV an atom lower, which isn't used.", "method": "Plane-wave PAW DFT in our DFT code. rev-vdW-DF2 made the structures and vibrations, from starts that learned potentials proposed, and r²SCAN+rVV10, optB88-vdW and RPBE are single points on those structures. optB88-vdW is close kin to rev-vdW-DF2, so their agreement shows little. RPBE has no dispersion, so it binds large fragments too weakly, to the slab and to each other. A star marks what is adsorbed. Energies are electronic, with no zero-point energy unless they say so. PET-MAD ran with D3 dispersion. The slab is Rh100, with its lowest 50 atoms held, in a cell of 1.57 nm² by 25 Å, with a dipole correction. Its k-mesh is 2×2 shifted for structures and 3×3 for energies, which are extrapolated from a Gaussian smearing of 0.2 eV. Each energy had a search for lower electronic states. rev-vdW-DF2's also tested for a magnet, and the other methods have spin only where it found one. In a bond or a structure the slab's atoms are marked (s) and the layer's (l), and z is from the slab's highest atom under the layer alone. Atoms count as bonded within 1.22 times the sum of their covalent radii plus 0.1 Å, and hollows of different stacking aren't told apart. Wavenumbers are with the slab held still, so by the reduced mass the stretch of a bond to one of its atoms is too low, by up to about half where that atom is much the lighter. The layer is held still too, so the stretch of a heavy atom's bond to one of its light atoms can be several times too low. The layer's copies are spectators, and whatever the equation names is added to them. Every structure has that same count, which stay whole on the slab but are arranged anew, and its energy is taken against the layer alone, as its own search arranged it, which needn't be the lowest way. What is added can squeeze the spectators into the rest of a small cell, which can cost more than on a wide face at this coverage. Only a metal atom that is added, bare or in a complex, may bond to spectators, and not if one of its ligands is their like. Any other bond to one counts as another species, and so as another step. Whether such a layer would form, or last at a process's temperature, isn't tested here.", "the_layer_alone_in_rev-vdW-DF2": {"copies_by_their_bonds": {"C to 1 Rh (×3); O to 1 Rh; O to 2 Rh": 2}}, "known_errors": ["Against 9 binding energies of H, O and small molecules on Ru, Rh and Ir, derived from measurements, the mean absolute error was 0.33 eV (29% of the mean size) in rev-vdW-DF2, 0.49 (43%) in r²SCAN+rVV10, 0.33 (29%) in optB88-vdW and 0.29 (25%) in RPBE. In rev-vdW-DF2, all of them were too strong. RPBE's error is mostly that of NH₃ and two alkanes, which it binds too weakly or not at all. In rev-vdW-DF2, 7 differences between them of over 0.2 eV (0.61 on average) were 25% off, and 100% had the right sign. So rev-vdW-DF2 missed our pass mark (0.2 eV and 25%, with differences under 50% off and 85% right in sign). Trends between faces are barely tested. No measured case had a halogen, a precursor or a large ligand, or was on Mo or a compound.", "That check is of clean faces. Among spectators only two values were checked, water's binding among O on Ru and CO's barrier to burning among O on Rh (with 0.44 of a layer, against the measured 0.5), and the mean absolute error was 0.18 eV (20% of the mean size) in rev-vdW-DF2, 0.33 (37%) in r²SCAN+rVV10, 0.18 (21%) in optB88-vdW and 0.27 (30%) in RPBE. These are too few for a pass.", "A lower arrangement may exist. A fragment that is no step's reactant has seldom had such a start.", "Of 161 random states and tops on covered faces, a search twice as long from another seed found one lower by over 0.1 eV for 29 (18%), by 1.12 eV at most, and only a higher one for 25. It found one for 1 of the 2 that had none.", "In 14 random cases with no spin in the narrower cells, VASP's r²SCAN+rVV10 gave the saddles' heights over their two ends within 0.008 eV of this program's on average (1.0% of their mean size), and 0.04 eV at worst."], "search": "The learned potential PET-MAD relaxed 73 starts, and then 32 changes to the lowest. Some were set aside, as it broke up (10 starts); a spectator broke up (9 starts). Another learned potential relaxed the lowest again. DFT relaxed 4 of the proposed structures.", "reaction": "BH3(g) → BH2* + 0.5 H2(g)", "its_energy_eV": {"covered": {"rev-vdW-DF2": -2.28, "r²SCAN+rVV10": -2.5, "optB88-vdW": -2.12, "RPBE": -1.74, "range": "0.76 eV, 35% of their mean size (0.38 eV without RPBE)", "signs": "agree"}, "clean": {"rev-vdW-DF2": -2.29, "r²SCAN+rVV10": -2.53, "optB88-vdW": -2.11, "RPBE": -1.83}}, "rise_from_the_clean_face_eV": {"rev-vdW-DF2": 0.01, "r²SCAN+rVV10": 0.03, "optB88-vdW": 0.0, "RPBE": 0.08, "range": "0.08 eV, of values near zero (0.03 eV without RPBE)", "signs": "too near zero to tell"}, "in_rev-vdW-DF2": {"bonded": "B to 3 Rh; H to 1 Rh", "bonded_on_the_clean_face": "B to 3 Rh; H to 1 Rh", "bonds_to_the_slab_Å": {"B1–Rh(s)": [2.1, 2.11, 2.11], "H3–Rh(s)": [1.65]}, "own_bonds_Å": {"B1–H2": 1.21, "B1–H3": 1.46}, "bader_charge_e": 0.16, "bader_charges_e": {"B1": 0.84, "H2": -0.51, "H3": -0.18}, "work_function_eV": {"the_layer_alone": 5.93, "with_it": 5.91}, "wavenumbers_cm-1": "284 321 415 502 521 576 985 1799 2498", "to_the_nearest_spectators_Å": ["H3–O(l) 2.76", "B1–F(l) 4.12"], "structure_Å": "B1 0.00 0.00 1.21; H2 0.35 0.18 2.36; H3 -1.27 -0.68 1.46; Rh(s) -1.37 -0.76 -0.18; Rh(s) 1.37 -0.80 -0.18; Rh(s) 0.00 1.59 -0.18; O(l) -1.47 -3.43 1.49; F(l) 3.83 -0.72 2.53"}, "notes": ["Some of the clean face's values are from a cell of another width."], "run_times": ["a search for a fragment's layers with the learned potential PET-MAD (184 atoms): 4,902 s on 16 vCPUs (AMD EPYC).", "anneals by molecular dynamics, and relaxations with a learned potential, and not DFT (128 atoms): 99 s on one shared H100.", "relaxations with a learned potential, and not DFT, 2 runs (128 to 131 atoms): 1 to 2 s each on one shared H100.", "rev-vdW-DF2 relaxation of a slab in our DFT code, 8 runs (128 to 131 atoms): 176 to 796 s each on 16 vCPUs (AMD EPYC, Intel Xeon).", "rev-vdW-DF2 single point on a slab in our DFT code, with a search for lower electronic states, 4 runs (128 to 131 atoms): 104 to 2,424 s each on 16 vCPUs (AMD EPYC, Intel Xeon).", "a search for a fragment's poses with the learned potential PET-MAD (103 atoms): 155 s on 16 vCPUs (AMD EPYC).", "a search for a fragment's poses among spectators with the learned potential PET-MAD (131 atoms): 410 s on 16 vCPUs (AMD EPYC).", "r²SCAN+rVV10 single point on a slab in our DFT code, with a search for lower electronic states, 2 runs (128 to 131 atoms): 762 to 1,051 s each on 16 vCPUs (Intel Xeon).", "optB88-vdW single point on a slab in our DFT code, with a search for lower electronic states, 2 runs (128 to 131 atoms): 348 to 548 s each on 16 vCPUs (Intel Xeon).", "RPBE single point on a slab in our DFT code, with a search for lower electronic states, 2 runs (128 to 131 atoms): 91 to 116 s each on 16 vCPUs (AMD EPYC).", "rev-vdW-DF2 force constants of an adsorbate by finite differences in our DFT code (131 atoms): 630 s on 16 vCPUs (AMD EPYC)."]}